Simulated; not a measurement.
{"formula": "TiTaC2", "space_group": "P4/mmm", "property": "plasma frequency and Fermi velocity", "method": {"name": "r²SCAN", "program": "The DFT code and BoltzTraP2 26.3.1", "known_error": "In our tests on 28 metals, its plasma frequencies missed the measured ones by 13% in the median and were mostly too high, most of all in the magnets Fe and FeSn, at 1.7 and 2.6 times the measured."}, "notes": ["BoltzTraP2 interpolated the bands from 396 irreducible k-points. The sums over the Fermi surface are at 300 K, without spin–orbit coupling. The plasma frequency is Drude's, unscreened. All electrons are taken to have one mean free path λ, which isn't calculated. Correlations that make electrons heavier are left out."], "values": {"plasma_frequency_eV": 6.33, "rms_fermi_velocity_1e5_m_per_s": 7.57, "resistivity_times_mean_free_path_1e-16_ohm_m2": 9.57, "lowest_plasma_frequency_eV": 6.3, "highest_plasma_frequency_eV": 6.39, "resistivity_times_mean_free_path_along_best_axis_1e-16_ohm_m2": 9.44, "resistivity_times_mean_free_path_along_worst_axis_1e-16_ohm_m2": 9.64}, "structure": {"cell": {"a": 3.115, "c": 4.391}, "sites": [["Ti", "1a", 0, 0, 0], ["Ta", "1d", 0.5, 0.5, 0.5], ["C", "1b", 0, 0, 0.5], ["C", "1c", 0.5, 0.5, 0]], "relaxed_in": "r²SCAN", "starting_structure": "an ordered model of a disordered alloy, made by putting other elements into a structure from the Materials Project or the Crystallography Open Database and relaxing it with the learned potential PET-OMat"}, "ground_state": {"method": "r²SCAN", "program": "dft", "energy_above_hull_meV_per_atom": 0, "magnetic_order": "none"}, "notes_on_the_results": {"notes": ["The plasma frequency is 6.30 eV in the ab plane and 6.39 along c, with a root mean square of 6.33.", "The resistivity times λ is 9.64 × 10⁻¹⁶ Ω m² in the ab plane and 9.44 along c, with a harmonic mean of 9.57."]}, "run_times": {"this_property": ["r²SCAN single point with band energies, 3 runs (4 atoms, 972 k-points): from 4 s (bands at 168 k-points) to 8 s (bands at 320 k-points) on 4 vCPUs (AMD EPYC), summing to 17 s.", "BoltzTraP2, band interpolation and Boltzmann transport, 2 runs (4 atoms, 6 bands): 10 s (396 irreducible k-points) and 12 s (168 irreducible k-points) on 4 vCPUs.", "Together these used 2.6 vCPU-minutes."]}}